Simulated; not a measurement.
{"formula": "BaAg2GeS4", "space_group": "I-42m", "property": "thermal expansion", "method": {"name": "harmonic phonons by finite displacements in r²SCAN", "program": "Our DFT code for the forces and phonopy 4.13 for the interpolation, with our own scripts for the force constants and sums", "known_error": "In our tests of r²SCAN, 11 of 136 crystals with a measured structure had an imaginary mode, and in 7 crystals whose lowest mode was at 20i to 73i cm⁻¹, VASP's lay within 9 cm⁻¹ of it."}, "notes": ["The remaining notes are on the crystal's structure and ground state.", "r²SCAN puts Cu's and Ag's filled d levels too high, so such a compound's gap is typically 0.6 to 1.1 eV too narrow, and can close."], "values": {"mean_linear_expansion_at_300_K_1e-6_per_K": null}, "structure": {"cell": {"a": 6.827, "c": 8.137}, "sites": [["Ag", "4d", 0, 0.5, 0.25], ["Ba", "2a", 0, 0, 0], ["Ge", "2b", 0, 0, 0.5], ["S", "8i", 0.189, 0.189, 0.3447]], "relaxed_in": "r²SCAN", "starting_structure": "a measured one from the Crystallography Open Database"}, "ground_state": {"method": "r²SCAN", "program": "our DFT code", "energy_above_hull_meV_per_atom": 0, "magnetic_order": "none"}, "notes_on_the_results": {"notes": ["No expansion was calculated, since the quasi-harmonic approximation needs every phonon to be real.", "There are imaginary modes at 1 of the 4 wavevectors that were calculated. The lowest calculated mode is 12i cm⁻¹ at Γ. It has 100% of its kinetic energy on Ag, and moves the atoms mostly along c. Ag moves furthest. So the crystal would probably distort at 0 K, unless zero-point motion prevents it. Heat can make such a structure stable, which harmonic phonons can't show."]}, "run_times": {"this_property": ["Our DFT code, r²SCAN single point, 11 runs (8 atoms, 128 k-points): 12 to 38 s each on 4 vCPUs (AMD EPYC), summing to 5.0 min.", "Our DFT code, r²SCAN single point, 24 runs (16 atoms, 64 k-points): 13 to 20 s each on 16 vCPUs (AMD EPYC), summing to 6.4 min.", "Our DFT code, r²SCAN DFPT permittivity and Born charges with their ground state (8 atoms, 5×5×5 k-mesh, further k-points of its own for the field's response): 17 s on 16 vCPUs (AMD EPYC).", "phonopy, phonon spectrum and thermal properties from given force constants (8 atoms): 3 s on 4 vCPUs (AMD EPYC).", "phonopy, phonon density of states from given force constants (8 atoms): 2 s on 4 vCPUs (AMD EPYC).", "Together these used 2.1 vCPU-hours."]}}